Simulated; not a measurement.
{"formula": "Cs2MgGe3Se8", "space_group": "P2_12_12_1", "property": "relaxed structure and ground state", "method": {"name": "LDA", "program": "dft", "in_general": "The crystal is relaxed with density functional theory in a plane-wave PAW code, using LDA, the local density approximation, with spin. DFT starts from a learned potential's guess (PET-MAD or PET-OMat) where that lies near the starting structure, and from the starting structure too where the guess goes far. A few collinear magnetic orders are tried wherever a moment survives, and the relaxation keeps the starting symmetry unless such an order lowers it. All this is at 0 K, for perfectly ordered crystals, without zero-point energy, spin–orbit coupling, a Hubbard U or long-range dispersion forces.", "caveats": ["Its PAW files were made for PBE, and in tests two programs' LDA formation energies typically differed by 0.01 eV per atom, and by 0.02 in oxides."]}, "structure": {"cell": {"a": 7.511, "b": 12.123, "c": 17.448}, "sites": [["Cs", "4a", 0.229, 0.1836, 0.3473], ["Cs", "4a", 0.2424, 0.1183, 0.9481], ["Mg", "4a", 0.0161, 0.0043, 0.6536], ["Ge", "4a", 0.0085, 0.5246, 0.3459], ["Ge", "4a", 0.2384, 0.556, 0.6763], ["Ge", "4a", 0.242, 0.5678, 0.0168], ["Se", "4a", -0.0098, 0.3928, 0.449], ["Se", "4a", 0.0158, 0.9052, 0.2644], ["Se", "4a", 0.0114, 0.1332, 0.769], ["Se", "4a", 0.0204, 0.1312, 0.5367], ["Se", "4a", 0.2203, 0.3641, 0.6444], ["Se", "4a", 0.2375, 0.1398, 0.1504], ["Se", "4a", 0.2331, 0.3757, 0.0475], ["Se", "4a", 0.2388, 0.3675, 0.8401]], "relaxed_in": "LDA", "starting_structure": "a measured one from the Crystallography Open Database", "before_relaxation": {"space_group": "P2_12_12_1", "cell": {"a": 7.663, "b": 12.724, "c": 17.772}, "sites": [["Cs", "4a", 0.2306, 0.1874, 0.3483], ["Cs", "4a", 0.2442, 0.1261, 0.9462], ["Mg", "4a", 0.0193, 0.001, 0.6524], ["Ge", "4a", 0.0168, 0.5255, 0.3467], ["Ge", "4a", 0.235, 0.5501, 0.6776], ["Ge", "4a", 0.2399, 0.56, 0.017], ["Se", "4a", 0, 0.4027, 0.4497], ["Se", "4a", 0.0038, 0.9127, 0.2622], ["Se", "4a", 0.0089, 0.1212, 0.7677], ["Se", "4a", 0.0154, 0.1207, 0.5353], ["Se", "4a", 0.221, 0.3694, 0.6402], ["Se", "4a", 0.2285, 0.1313, 0.1501], ["Se", "4a", 0.2341, 0.3796, 0.053], ["Se", "4a", 0.2365, 0.3719, 0.8435]]}}, "values": {"volume_Å3_per_atom": 28.37, "density_g_per_cm3": 4.77, "formation_energy_eV_per_atom": -0.699, "band_gap_eV": 1.27, "least_direct_gap_eV": 1.29, "magnetic_order": "none"}, "measured": ["Measured at an unlisted temperature: a = 7.663 Å, b = 12.724 Å and c = 17.772 Å (Morris et al., Chemistry of Materials, 2013; COD 4001805). The relaxed volume is 8.3% smaller. In the measured cell, the relaxed fractional coordinates put every atom within 0.16 Å of its measured place. One Cs atom's nearest Cs in the measured crystal lies at 4.36 Å, and in the relaxed one those two lie 4.07 Å apart. Either the calculation or the measurement may be at fault, since published coordinates are often much less sure than the cell."], "notes_on_the_results": {"notes": ["Relaxed Cs₂MgGe₃Se₈: space group P2_12_12_1, 56 atoms in the primitive cell, 28.37 Å³ per atom, 4.77 g/cm³", "Neighbours: Cs1 has 10 Se at 3.48 to 4.16 Å and 1 Cs at 4.07 Å [1 more Se at 4.52 Å]. Cs2 has 9 Se at 3.54 to 3.84 Å. Mg has 4 Se (2 at 2.54, 1 at 2.55 and 1 at 2.56 Å) [MgSe₄ tetrahedron, angles 96 to 117°]. Ge1, Ge2 and Ge3 have 4 Se at 2.30 to 2.42 Å [GeSe₄ tetrahedron, angles 97 to 117°]. Se1 has 2 Ge at 2.38 and 2.41 Å (101° apart) and 3 Cs (1 at 3.58, 1 at 3.71 and 1 at 4.16 Å). Se2 and Se7 have 2 Ge at 2.37 to 2.42 Å (83 to 99° apart) and 3 Cs at 3.57 to 4.01 Å. Se3 and Se6 have 1 Ge at 2.30 to 2.32 Å, 1 Mg at 2.54 to 2.55 Å and 2 Cs at 3.48 to 3.68 Å. Se4 has 1 Ge at 2.31 Å, 1 Mg at 2.56 Å and 3 Cs (1 at 3.71, 1 at 3.73 and 1 at 3.84 Å). Se5 has 2 Ge at 2.39 and 2.40 Å (83° apart) and 2 Cs at 3.74 and 3.87 Å. Se8 has 1 Ge at 2.31 Å, 1 Mg at 2.54 Å and 1 Cs at 3.56 Å. The shortest Ge–Ge distance is 3.16 Å and Mg–Ge 3.59 Å.", "Formation energy: −0.699 eV per atom, from bcc Cs (space group Im-3m), hcp Mg (space group P6_3/mmc), Ge (space group Fd-3m) and trigonal Se (space group P3_121).", "Magnetism: no moments survive from a start with parallel spins.", "Band gap (LDA): 1.27 eV, indirect, from a point near k = (0, 0, 0.33) to Γ. At their nearest, the two edges' k-points lie 0.12 Å⁻¹ apart. The least direct gap is 1.29 eV, at Γ. Here k is in the reciprocal axes of the conventional cell."]}, "run_times": {"this_calculation": ["The learned potential PET-MAD, first guess at the structure, which DFT may not use (56 atoms): 18 s on 4 vCPUs (AMD EPYC).", "LDA single point, 2 runs (56 atoms): 44 s (8 k-points, spin-polarised) and 77 s (45 k-points) on 16 vCPUs.", "LDA relaxation (56 atoms, 8 k-points, 8 steps): 64 s on 16 vCPUs (Intel Xeon).", "LDA single point with band energies, 3 runs (56 atoms, 8 k-points): from 50 s (bands at 8 k-points) to 1.7 min (bands at 28 k-points) on 16 vCPUs (Intel Xeon), summing to 3.4 min.", "Together these used 1.7 vCPU-hours."]}}